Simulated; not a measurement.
{"formula": "Ni15Zn4Ge", "space_group": "P4/mmm", "property": "orbital make-up of the electronic states", "method": {"name": "r²SCAN, with Löwdin's projections of the states", "program": "our DFT code", "known_error": "In our tests on 61 crystals, our DFT code and VASP agreed within 0.05 eV on a centre and 1 point on a share nine times in ten, but another choice of orbitals often changes a share by 10 to 60% of itself, and typically moves a centre by 0.1 eV, or by 0.3 for an early metal's d and 0.7 for a metal's p."}, "notes": ["Our DFT code projects the states on free atoms' orbitals, made orthogonal by Löwdin's method, and our own script averages over energy, so counts and shares are approximate.", "A shell's centre is the mean energy of the middle 80% of its filled states, over all its element's atoms, and its marks are the means around their 10% and 90% points. Its count includes its share of the bonds, so a formally empty shell has one too.", "In our tests against measurement (in arXiv:1505.05245 and arXiv:2007.11150), r²SCAN put the d states of Zn and Cd 1.6 to 3.2 eV too high.", "Energies are from the Fermi level, and states are counted down to −12 eV, or −17 for Zn 3d, Ge 4s and Ge 4p. A shell may have gaps between its marks, so its centre is a mean and needn't be a level. Weight in a distant band can pull a mark far out, and the centre too.", "Densities of states are of both spins, and are converged to about 5%, except beside narrow peaks and in dips. Those at the Fermi level are averaged over about 0.1 eV, so beside a steep edge they take in its tail.", "The rest of the states lies in shells that aren't named, such as most elements' outer s, or in no orbital, as between the atoms. Most metals' empty p shells aren't projected on, so their neighbours' counts and shares take in part of that weight.", "The remaining notes are on the crystal's structure and ground state.", "r²SCAN can give a metal moments that are too large, or that the real one lacks, and can choose the wrong order."], "structure": {"cell": {"a": 3.537, "c": 17.626}, "sites": [["Ni", "1a", 0, 0, 0], ["Ni", "2e", 0, 0.5, 0.5], ["Ni", "2g", 0, 0, 0.1995], ["Ni", "2g", 0, 0, 0.4], ["Ni", "4i", 0, 0.5, 0.0994], ["Ni", "4i", 0, 0.5, 0.3001], ["Zn", "2h", 0.5, 0.5, 0.2005], ["Zn", "2h", 0.5, 0.5, 0.4], ["Ge", "1c", 0.5, 0.5, 0]], "relaxed_in": "r²SCAN", "starting_structure": "a calculated one from the Alexandria database"}, "values": {"filled_shells": {"Ni 3d": {"electrons_per_atom": 8.9, "centre_eV": -1.91, "lower_mark_eV": -3.7, "upper_mark_eV": -0.6}, "Zn 3d": {"electrons_per_atom": 10.0, "centre_eV": -7.26, "lower_mark_eV": -7.5, "upper_mark_eV": -6.5}, "Ge 4s": {"electrons_per_atom": 1.5, "centre_eV": -9.79, "lower_mark_eV": -11.8, "upper_mark_eV": -3.1}, "Ge 4p": {"electrons_per_atom": 3.1, "centre_eV": -4.97, "lower_mark_eV": -7.4, "upper_mark_eV": -2.2}}, "states_at_the_fermi_level_per_eV_per_atom": 0.63, "mean_states_per_eV_per_atom_in_ranges_from_the_fermi_level": {"−1.5 to 0 eV": 2.01, "−0.3 to 0 eV": 0.69, "0 to 0.3 eV": 0.65, "0 to 1.5 eV": 0.45}, "shares_at_the_fermi_level_percent": {"Ni 3d": 79, "Ge 4p": 2, "Ge 4s": 1, "Zn 3d": 1, "the rest": 18}, "states_at_the_fermi_level_per_eV_per_atom_of_its_element": {"Ni 3d": 0.66, "Zn 3d": 0.021, "Ge 4s": 0.088, "Ge 4p": 0.2}}, "ground_state": {"method": "r²SCAN", "program": "our DFT code", "energy_above_hull_meV_per_atom": 19, "magnetic_order": "ferromagnetic"}, "notes_on_the_results": {"notes": ["Within 1.5 eV of the Fermi level the density of states, per eV and atom and averaged over about 0.1 eV, is highest (2.89) at −1.30 eV. It stays above half of that from −1.78 to −0.43 eV, which reaches beyond those 1.5 eV. Within 1.5 eV of the Fermi level it is lowest (0.26) at +1.10 eV."]}, "run_times": {"this_property": ["Our DFT code, r²SCAN single point with density of states (20 atoms, 300 k-points, 1,444-point k-mesh for the density of states, spin-polarised): 2.4 min on 16 vCPUs (Intel Xeon)."]}}